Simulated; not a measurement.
{"series": "Reduction of W(V) with 1 × fluoride, at a net charge of q, to W(IV), with a proton for each electron", "what_changes": "the net charge q, by protons", "about": "These values are gathered from the members' own records, and the series may have further members that aren't given here. A pair of members is compared in the methods that have both. The methods disagree on it if two put it in opposite orders, each by more than any stated margin, and it's otherwise too close to tell if one is within that margin. Signs are counted likewise. A percentage is null where the mean size is within the margin. Agreement between methods doesn't show that they're right.", "quantities": [{"quantity": "standard potential against the hydrogen electrode, in V, with 12 outer waters", "methods_and_checks": ["Single points in def2-TZVPD and SMD water, with any CCSD(T) in a local approximation (DLPNO) and near its basis limit, on B3LYP-D4's structures and vibrations of the lowest forms that a learned potential proposed, at 25 °C. Any CCSD(T) has ωB97M-V's outer waters. All methods share their arrangements, which scatter by about 6 kJ/mol a solute, so small differences between members may be chance. Against 76 potentials that were measured, or follow from measured constants, ωB97M-V's values with 12 outer waters were 0.20 V off on average (34% of their mean size), with a mean error of +0.12. The other methods' average misses were: PBE0-D3(BJ) 0.19, r²SCAN-D4 0.31, CCSD(T) 0.08 (on 12). Between like-charged cases that differ only in the ion or the ligand, the 104 changes were off by 35% of their measured mean size, and 96% of the 83 of 0.2 V or more had the right sign. Within one oxidation state, the 46 changes were off by 14% of their measured mean size, and 100% of the 35 of 0.2 V or more had the right sign. The check of ωB97M-V, whose marks were 0.3 V, 50% and 85%, was passed."], "members": [{"member": "q = 0", "note": "[WOF(OH)₂(H₂O)₂] + H⁺ + e⁻ ⇌ [WF(OH)₃(H₂O)₂].", "ωB97M-V": -0.93, "PBE0-D3(BJ)": -0.96, "r²SCAN-D4": -1.2}, {"member": "q = −1", "note": "[WOF(OH)₃]⁻ + H₂O + H⁺ + e⁻ ⇌ [WF(OH)₄(H₂O)]⁻.", "ωB97M-V": -0.84, "PBE0-D3(BJ)": -1.01, "r²SCAN-D4": -1.14}], "agreement": {"margin": 0.05, "all methods": {"on_each_member's_sign": {"agree": 2, "disagree": 0}, "on_each_pair's_order": {"agree": 0, "disagree": 0, "too_close_to_tell": 1}}, "PBE0-D3(BJ) against ωB97M-V": {"on_each_member's_sign": {"agree": 2, "disagree": 0}, "on_each_pair's_order": {"agree": 0, "disagree": 0, "too_close_to_tell": 1}, "mean_difference": -0.1, "mean_absolute_difference_as_percent_of_the_mean_size": 11.3, "mean_absolute_difference_in_changes_between_members_as_percent_of_their_mean_size": 155.6}, "r²SCAN-D4 against ωB97M-V": {"on_each_member's_sign": {"agree": 2, "disagree": 0}, "on_each_pair's_order": {"agree": 1, "disagree": 0}, "mean_difference": -0.285, "mean_absolute_difference_as_percent_of_the_mean_size": 32.2, "mean_absolute_difference_in_changes_between_members_as_percent_of_their_mean_size": 33.3}}}, {"quantity": "standard potential against the hydrogen electrode, in V, with no outer waters", "methods_and_checks": ["Single points in def2-TZVPD and SMD water, with any CCSD(T) in a local approximation (DLPNO) and near its basis limit, on B3LYP-D4's structures and vibrations of the lowest forms that a learned potential proposed, at 25 °C. Each species' form was chosen by ωB97M-V, allowing for outer waters, and so needn't be its lowest without them, or in another method. Against 76 potentials that were measured, or follow from measured constants, ωB97M-V's values with no outer waters were 0.47 V off on average (83% of their mean size), with a mean error of +0.43. The other methods' average misses were: PBE0-D3(BJ) 0.36, r²SCAN-D4 0.27, LC-ωPBE-D3(BJ) 0.44, CCSD(T) 0.29 (on 12). Between like-charged cases that differ only in the ion or the ligand, the 104 changes were off by 29% of their measured mean size, and 99% of the 83 of 0.2 V or more had the right sign. Within one oxidation state, the 46 changes were off by 18% of their measured mean size, and 100% of the 35 of 0.2 V or more had the right sign. The check of ωB97M-V, whose marks were 0.3 V, 50% and 85%, was missed."], "members": [{"member": "q = 0", "note": "[WOF(OH)₂(H₂O)₂] + H⁺ + e⁻ ⇌ [WF(OH)₃(H₂O)₂].", "ωB97M-V": -0.87, "PBE0-D3(BJ)": -0.93, "r²SCAN-D4": -1.15, "LC-ωPBE-D3(BJ)": -0.81}, {"member": "q = −1", "note": "[WOF(OH)₃]⁻ + H₂O + H⁺ + e⁻ ⇌ [WF(OH)₄(H₂O)]⁻.", "ωB97M-V": -1.18, "PBE0-D3(BJ)": -1.32, "r²SCAN-D4": -1.48, "LC-ωPBE-D3(BJ)": -1.16}], "agreement": {"margin": 0.05, "all methods": {"on_each_member's_sign": {"agree": 2, "disagree": 0}, "on_each_pair's_order": {"agree": 1, "disagree": 0}}, "PBE0-D3(BJ) against ωB97M-V": {"on_each_member's_sign": {"agree": 2, "disagree": 0}, "on_each_pair's_order": {"agree": 1, "disagree": 0}, "mean_difference": -0.1, "mean_absolute_difference_as_percent_of_the_mean_size": 9.8, "mean_absolute_difference_in_changes_between_members_as_percent_of_their_mean_size": 25.8}, "r²SCAN-D4 against ωB97M-V": {"on_each_member's_sign": {"agree": 2, "disagree": 0}, "on_each_pair's_order": {"agree": 1, "disagree": 0}, "mean_difference": -0.29, "mean_absolute_difference_as_percent_of_the_mean_size": 28.3, "mean_absolute_difference_in_changes_between_members_as_percent_of_their_mean_size": 6.5}, "LC-ωPBE-D3(BJ) against ωB97M-V": {"on_each_member's_sign": {"agree": 2, "disagree": 0}, "on_each_pair's_order": {"agree": 1, "disagree": 0}, "mean_difference": 0.04, "mean_absolute_difference_as_percent_of_the_mean_size": 3.9, "mean_absolute_difference_in_changes_between_members_as_percent_of_their_mean_size": 12.9}}}]}